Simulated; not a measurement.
{"material": "amorphous Ge₃₄Ti₃₄Ta₃₂ oxide", "family": "optical oxide films and glasses", "design": {"base": "Ta", "second": "Ge", "second_percent": 34, "third": "Ti", "third_percent": 34, "fourth": null, "fourth_percent": 0}, "nominal_atomic_percent": {"Ge": 10.76, "O": 68.35, "Ta": 10.13, "Ti": 10.76}, "method": "One cell of this glass, which learned potentials quenched from the melt and DFT then relaxed. One cell's values scatter about the glass's. Springs kept the hot anions from pairing. So fast a quench leaves more disorder than a real glass has, and the composition may really crystallise or unmix. VASP then calculated the cells in r²SCAN+rVV10 at one k-point, without spin. A cell counts as relaxed if no force is over 0.15 eV/Å. A learned potential proposes how the ions follow a strain or a field, and directions in which it slides are pinned. That can leave one cell's modulus a fifth too high. The moduli are Voigt's averages, an upper bound. Neighbours are counted within 1.32 times the cation's usual distance to its three nearest anions, and their means are over the cations. The mean bond length averages each kind of bond's median. The formation energy is from the elements' crystals and molecules, whose runs had their own cutoff and k-meshes, with no correction. The electrons' responses are plain r²SCAN's. The spectrum is of independent electrons on a finer mesh, with the empty bands raised by HSE06's shift. Tauc's line is fitted where α is 30,000 to 200,000 per cm, and no gap is given where it ends well below the cells' lowest transitions. The index is at 633 nm, from ε∞ in a finite field, with that spectrum's dispersion.", "check_against_measurements": {"summary": "Against measurements on dense films and bulk glasses of oxides and oxynitrides, this method's mean error, and its root-mean-square error in a change, were: density 1% low and 5% (45 cases); Young's modulus 18% low and 21% (29 cases); index 1% high and 3% (34 cases); dielectric constant κ 3% low and 37% (76 cases); Tauc gap 13% low and 23% (31 cases, and 1 with no value). Over amorphous materials of all sorts, they were 1% high and 2% for 50 bond lengths, and 1% high and 13% for 53 coordination numbers. No formation energy or thermal conductivity was compared.", "properties": {"density": {"bar": "met", "least_change_taken_as_resolved": "12%"}, "Young's modulus": {"bar": "missed, with an error in a change of 21% (23% among films), against a bar of 11% and 64% for predicting no change", "least_change_taken_as_resolved": "26%"}, "refractive index": {"bar": "missed, with an error in a change of 4.1% among films, against a bar of 3.5% and 19% for predicting no change", "least_change_taken_as_resolved": "7%"}, "dielectric constant κ": {"bar": "missed, with an error in a change of 37% (45% among films), against a bar of 15% and 90% for predicting no change", "least_change_taken_as_resolved": "57%"}, "Tauc gap": {"bar": "missed, with an error in a change of 23%, against a bar of 9% and 39% for predicting no change", "least_change_taken_as_resolved": "26%"}, "mean bond length": {"bar": "missed, with an error in a change of 2.7% among films, against a bar of 2% and 22% for predicting no change", "least_change_taken_as_resolved": "4%"}, "mean coordination number": {"bar": "missed, with an error in a change of 13% (15% among films), against a bar of 10% and 69% for predicting no change", "least_change_taken_as_resolved": "17%"}}}, "atoms_in_the_cell": {"Ge": 11, "O": 67, "Ta": 10, "Ti": 10}, "density_g_per_cm3": 5.206, "mean_coordination": 4.903, "mean_bond_length_angstrom": 1.866, "formation_energy_ev_per_atom": -2.64, "failures": ["It gave no elastic constants. They came out unstable, which this method's noise can cause."], "structure_from_the_learned_potential": {"cubic_cell_side_angstrom": 11.023, "positions_angstrom": {"Ge": [[6.447, 4.928, 4.066], [9.795, 0.127, 6.694], [1.356, 5.373, 9.435], [0.863, 1.003, 4.681], [9.013, 3.317, 7.247], [10.328, 10.878, 2.414], [1.161, 3.613, 1.926], [6.248, 1.874, 2.791], [3.497, 1.119, 7.189], [6.069, 2.694, 7.358], [10.919, 10.277, 9.407]], "O": [[6.602, 7.248, 9.463], [0.49, 3.794, 9.09], [1.433, 7.765, 5.066], [1.369, 2.514, 0.582], [5.816, 8.92, 3.219], [9.031, 6.362, 10.298], [2.119, 5.136, 6.07], [2.771, 0.452, 5.766], [3.38, 9.461, 3.433], [0.058, 5.641, 4.195], [2.468, 8.708, 7.389], [9.626, 1.692, 7.49], [0.587, 10.987, 1.181], [10.066, 9.963, 7.93], [3.007, 6.863, 2.753], [7.152, 0.668, 3.651], [3.659, 1.866, 10.269], [0.382, 5.716, 10.91], [4.995, 4.107, 7.845], [10.139, 4.275, 6.337], [8.37, 6.411, 2.022], [3.496, 10.861, 0.769], [5.48, 7.596, 1.032], [7.024, 8.316, 5.611], [4.965, 1.75, 6.422], [4.616, 1.436, 3.274], [3.957, 10.989, 8.394], [4.129, 9.024, 9.95], [6.538, 1.73, 1.06], [8.198, 9.049, 3.234], [6.027, 2.194, 9.052], [8.273, 4.204, 8.597], [7.461, 2.971, 6.38], [0.686, 0.833, 9.411], [2.801, 4.29, 9.747], [5.673, 4.048, 10.771], [9.602, 10.013, 10.493], [6.69, 3.552, 3.059], [2.319, 4.864, 1.53], [6.621, 6.164, 7.127], [0.855, 2.35, 5.769], [9.604, 7.755, 5.049], [1.213, 9.191, 9.726], [8.978, 6.905, 7.585], [8.322, 10.717, 5.869], [1.445, 3.322, 3.607], [10.506, 1.177, 3.537], [1.154, 6.584, 8.168], [4.091, 7.156, 5.458], [2.602, 2.355, 7.973], [2.506, 6.738, 10.368], [0.048, 6.905, 1.981], [5.858, 6.427, 3.256], [8.371, 4.041, 0.404], [6.168, 10.498, 10.359], [8.303, 1.414, 10.192], [2.063, 8.548, 1.201], [10.527, 4.14, 1.847], [0.047, 9.396, 3.113], [8.8, 0.146, 1.682], [0.156, 10.782, 5.704], [5.132, 4.634, 5.191], [2.068, 0.517, 3.441], [7.888, 5.522, 4.821], [5.311, 10.399, 5.182], [7.533, 8.891, 0.583], [3.719, 6.6, 7.922]], "Ta": [[7.125, 10.009, 4.59], [4.321, 7.707, 3.672], [4.906, 5.741, 6.762], [1.774, 6.637, 1.144], [1.641, 2.408, 9.71], [2.182, 10.256, 1.88], [9.547, 5.444, 0.865], [7.14, 7.884, 2.124], [11.016, 7.565, 3.925], [0.746, 4.213, 5.244]], "Ti": [[2.192, 7.095, 6.641], [8.15, 6.982, 5.929], [4.483, 3.455, 9.677], [5.899, 8.45, 10.531], [7.234, 2.808, 10.727], [4.443, 0.028, 10.139], [8.125, 10.851, 0.042], [2.622, 8.247, 9.147], [8.009, 6.13, 8.832], [3.922, 0.115, 4.329]]}}, "structure_relaxed_by_dft": {"cubic_cell_side_angstrom": 10.988, "positions_angstrom": {"Ge": [[6.416, 4.903, 4.053], [9.777, 0.103, 6.678], [1.345, 5.375, 9.409], [0.867, 1.002, 4.658], [8.99, 3.286, 7.251], [10.288, 10.856, 2.386], [1.209, 3.59, 1.955], [6.243, 1.861, 2.737], [3.441, 1.126, 7.147], [6.034, 2.662, 7.329], [10.91, 10.212, 9.392]], "O": [[6.541, 7.212, 9.42], [0.456, 3.791, 9.111], [1.431, 7.802, 5.037], [1.412, 2.475, 0.621], [5.805, 8.922, 3.199], [8.955, 6.305, 10.294], [2.199, 5.129, 6.082], [2.713, 0.471, 5.709], [3.366, 9.455, 3.387], [0.088, 5.629, 4.226], [2.458, 8.715, 7.365], [9.601, 1.659, 7.497], [0.575, 10.932, 1.131], [10.088, 9.887, 7.895], [2.998, 6.845, 2.764], [7.127, 0.664, 3.639], [3.649, 1.892, 10.218], [0.369, 5.738, 10.888], [4.945, 4.068, 7.816], [10.132, 4.281, 6.387], [8.354, 6.377, 2.059], [3.531, 10.849, 0.724], [5.451, 7.587, 1.036], [6.969, 8.265, 5.595], [4.91, 1.757, 6.369], [4.603, 1.424, 3.222], [3.934, 10.951, 8.34], [4.153, 9.026, 9.909], [6.518, 1.721, 0.999], [8.189, 9.025, 3.243], [5.977, 2.133, 9.023], [8.19, 4.122, 8.623], [7.441, 2.949, 6.363], [0.688, 0.814, 9.399], [2.786, 4.275, 9.701], [5.732, 4.089, 10.683], [9.568, 9.946, 10.449], [6.669, 3.546, 3.013], [2.35, 4.847, 1.508], [6.533, 6.113, 7.093], [0.803, 2.344, 5.762], [9.561, 7.718, 5.078], [1.259, 9.153, 9.72], [8.913, 6.833, 7.604], [8.276, 10.664, 5.891], [1.506, 3.332, 3.644], [10.482, 1.204, 3.497], [1.097, 6.565, 8.117], [4.062, 7.165, 5.459], [2.532, 2.351, 7.932], [2.496, 6.705, 10.316], [0.049, 6.867, 1.997], [5.853, 6.434, 3.269], [8.4, 3.981, 0.436], [6.192, 10.466, 10.283], [8.317, 1.408, 10.109], [2.088, 8.524, 1.198], [10.535, 4.112, 1.863], [0.026, 9.367, 3.089], [8.754, 0.164, 1.654], [0.138, 10.719, 5.639], [5.086, 4.614, 5.158], [2.056, 0.535, 3.382], [7.86, 5.472, 4.833], [5.262, 10.354, 5.177], [7.526, 8.848, 0.576], [3.677, 6.622, 7.94]], "Ta": [[7.093, 9.972, 4.591], [4.31, 7.709, 3.673], [4.806, 5.707, 6.737], [1.782, 6.628, 1.149], [1.626, 2.4, 9.697], [2.197, 10.259, 1.832], [9.548, 5.429, 0.898], [7.128, 7.863, 2.127], [10.959, 7.561, 3.927], [0.779, 4.218, 5.279]], "Ti": [[2.132, 7.115, 6.627], [8.095, 6.936, 5.938], [4.481, 3.479, 9.657], [5.896, 8.434, 10.502], [7.269, 2.818, 10.643], [4.473, 0.084, 10.067], [8.103, 10.828, 0.003], [2.681, 8.226, 9.119], [7.931, 6.068, 8.837], [3.909, 0.128, 4.299]]}}, "run_times": ["melt and quench on the learned potential PET-MAD-S 1.6 (with VASP's single points, to correct its pressure), 6 runs (98 to 101 atoms): 8,065 to 34,703 s each on 4 vCPUs (AMD EPYC, Intel Xeon).", "r²SCAN+rVV10 relaxation in VASP, 6 runs (98 to 101 atoms): 588 to 3,492 s each on 16 vCPUs (AMD EPYC, Intel Xeon).", "r²SCAN response to a field in VASP, 4 runs (101 atoms): 2,905 to 4,115 s each on 16 vCPUs (AMD EPYC).", "r²SCAN+rVV10 force constants in VASP, 4 runs (101 atoms): 1,153 to 1,475 s each on 16 vCPUs (AMD EPYC, Intel Xeon).", "r²SCAN+rVV10 elastic constants in VASP, 5 runs (98 to 101 atoms): 2,024 to 2,938 s each on 16 vCPUs (AMD EPYC, Intel Xeon).", "HSE06 levels in VASP, 4 runs (101 atoms): 378 to 484 s each on 16 vCPUs (AMD EPYC, Intel Xeon).", "r²SCAN optical spectrum in VASP, 4 runs (101 atoms): 697 to 969 s each on 16 vCPUs (AMD EPYC, Intel Xeon).", "r²SCAN response to a field in VASP (again, by damped steps, as the Born charges had missed their sum rule), 2 runs (101 atoms): 2,538 to 3,798 s each on 16 vCPUs (AMD EPYC, Intel Xeon).", "r²SCAN+rVV10 elastic constants in VASP, with no result: 1,837 s on 16 vCPUs (Intel Xeon)."]}